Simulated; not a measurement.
{"formula": "ScPdPtGa", "space_group": "F-43m", "property": "vacancy", "of": {"defect": "Ga vacancy", "ends_as": "Pd on Ga's site beside a vacancy of Pd", "charge": 0}, "method": {"name": "r²SCAN supercell, relaxed in a fixed cell", "program": "dft", "known_error": "In 25 pure metals the vacancy's energy was 0.3 eV from the measured one on average and up to 1.1 eV off; no alloy or metallic compound was checked, and of magnetic compounds only two oxides, whose O vacancies were 0.3 and 0.9 eV too high."}, "notes": ["It is in a supercell of 64 atoms that repeats every 11.0 Å.", "In the compound the chemical potential of Ga is at most its element's, and wherever it is lower, the vacancy costs less by as much.", "The values leave out spin–orbit coupling."], "values": {"formation_energy_with_its_atom_put_in_its_element_eV": 0.71, "the_same_with_no_atom_moved_eV": 2.21, "element_as": "α-Ga (space group Cmce)", "change_of_net_moment_muB": 0.0}, "structure": {"cell": {"a": 6.345}, "sites": [["Sc", "4a", 0, 0, 0], ["Pd", "4c", 0.25, 0.25, 0.25], ["Pt", "4d", 0.75, 0.75, 0.75], ["Ga", "4b", 0.5, 0.5, 0.5]], "relaxed_in": "r²SCAN", "starting_structure": "a calculated one from the Alexandria database"}, "ground_state": {"method": "r²SCAN", "program": "dft", "energy_above_hull_meV_per_atom": 36, "magnetic_order": "none"}, "notes_on_the_results": {"notes": ["Relaxing moves the nearest atoms: 4 Pd by between 2.67 Å inwards and 0.08 Å outwards; 4 Pt by 0.11 to 0.62 Å outwards; 6 Sc by 0.22 Å inwards on average. One Pd atom moves into the empty site and leaves its own, so the defect is an antisite beside a vacancy of Pd. The distances that shorten by 0.4 Å or more, to under 3.6 Å, are 3 Pd–Sc from 5.26 to 2.94 Å, 3 Pd–Pd from 4.49 to 2.81 Å and 1 Pd–Pt from 5.49 to 3.29 Å.", "The vacancy is set against the supercell relaxed without it, which lies 0.19 eV under the undistorted crystal. One Pt lies 5.3 Å away, about as far as the supercell reaches, yet its bond to one Pd, which is 4.5 Å from the defect, goes from 3.17 to 3.34 Å. So the distortion may be that of the defect and its copies together, and a lone one's may differ. Those distances are from the nearer of the moved atom's old and new sites. A learned potential (PET-OMat) gave DFT its first guess, and found no other low minimum by pushing the atoms around this vacancy. The potential also relaxed nearby atoms of other elements into the empty site. Only its lowest result was a further starting structure for DFT, with one Pd moved in from 2.7 Å away. That led to the lowest form. Its lead over the other forms may include the crystal's own gain. A form with the site still empty could persist behind a barrier, which wasn't calculated. Such a search can miss a still lower form. Also relaxed: the same site from its first guess, 1.60 eV higher (its largest move is Pt's 0.08 Å)."]}, "run_times": {"this_property": ["The learned potential PET-OMat, relaxations of a supercell with a vacancy (63 atoms, 1 defect position): 36 s on 16 vCPUs (Intel Xeon).", "r²SCAN relaxation in a fixed cell (63 atoms, 3×3×3 k-mesh, 3 steps): 39 s on 16 vCPUs (Intel Xeon).", "r²SCAN single point, 4 runs (63 atoms): from 26 s (3×3×3 k-mesh, spin-polarised) to 47 s (6×6×6 k-mesh) on 16 vCPUs, summing to 2.2 min.", "r²SCAN single point, 2 runs (4 atoms): 4 s (432 k-points) and 14 s (3,456 k-points) on 4 vCPUs.", "r²SCAN relaxation in a fixed cell, 2 runs (3×3×3 k-mesh): 9.7 min (63 atoms, 4 steps) and 18 min (64 atoms, 7 steps) on 4 vCPUs (Intel Xeon).", "r²SCAN single point, 2 runs (63 atoms, 3×3×3 k-mesh, spin-polarised): 6.6 to 11 min each on 4 vCPUs (Intel Xeon).", "r²SCAN single point, 2 runs (6×6×6 k-mesh): 7.6 min (63 atoms) and 8.4 min (64 atoms) on 16 vCPUs (Intel Xeon).", "Together these used 8.2 vCPU-hours.", "Its runs, timed or not, include those on the perfect crystal, but not any shared ones behind its element's energy.", "Besides those, the learned potential PET-OMat, relaxations with an atom of another element moved into the empty site: 3 min on 16 vCPUs (Intel Xeon), for 64 vacancies at once."]}}